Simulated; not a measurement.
{"formula": "Mn2FeWO6", "space_group": "P1", "property": "surface energy and band edges", "of": {"face": "(0 0 1)", "terminations": ["Fe, with 3 O at 0.95 Å beneath it as cut", "Mn, with 3 O at 0.74 Å beneath it as cut"]}, "method": {"name": "r²SCAN+U (U = 1.7 eV on Mn, 2.5 eV on Fe and 3 eV on W) on a slab, with HSE06 for the band edges that are marked so", "program": "dft", "known_error": "Magnets with a gap are untested, and on ten faces of other crystals ionisation energies were on average 0.8 eV too low in r²SCAN and 0.4 eV off in HSE06, and up to 1.7 and 1.1 too low. No slab in those tests had a U."}, "notes": ["Those differ slightly, which adds to the error of any difference between the runs, and can by itself fail a check.", "The slab was started in the crystal's magnetic order, and no other was tried at the face.", "The band edges are the crystal's own, and leave out the face's states in the gap, which either side may hold.", "The moments are sizes, for each element's outermost atoms, however deep those lie. Each is within a sphere whose radius is about 0.4 of its atom's shortest bond, so a change in that bond at the face changes the value by that alone.", "The cut breaks 12.3 Fe–O (2.16 to 2.31 Å) and 12.3 Mn–O (2.21 to 2.29 Å) bonds per nm², for the two new faces together.", "The slab's two sides differ, so its energy and stress are their means, and any pair of numbers is in the order of the terminations.", "The slab is bare and stoichiometric. A learned potential (PET-OMat) chose its cut and starting positions, from which r²SCAN+U relaxed it, with its middle held. A reconstruction may have been missed.", "The remaining notes are on the crystal's structure and ground state.", "In our tests on oxides, the gap in r²SCAN with a U missed measured ones by 0.5 eV on average, and was about as often too wide as too narrow.", "With spin–orbit coupling a gap in r²SCAN+U is usually too narrow, so it needn't be nearer the real one than the gap without.", "r²SCAN+U can choose the wrong magnetic order, or give one to a crystal that really has none.", "With a U, an order of the d orbitals can distort a crystal far more than it really does."], "caution": "Some of these results are doubtful; see the notes after them.", "values": {"mean_surface_energy_J_per_m2": 0.67, "ionisation_energy_eV": [4.84, 5.94], "electron_affinity_eV": [3.07, 4.17], "ionisation_energy_hse06_eV": [5.03, 6.22], "electron_affinity_hse06_eV": [2.82, 4.01], "empty_surface_states_below_conduction_bottom_eV": 0.16, "mean_tensile_surface_stress_averaged_over_directions_N_per_m": -1.7, "outer_atoms_move_out_from_slab_middle_A": [{"Fe": -0.6}, {"Mn": -1.21}], "moment_within_spheres_of_topmost_atoms_μB": [{"Fe": 3.22, "Mn": 4.06}, {"Fe": 3.4, "Mn": 4.04}], "their_moment_within_spheres_in_the_crystal_μB": [{"Fe": 3.38, "Mn": 4.11}, {"Fe": 3.38, "Mn": 4.17}]}, "structure": {"cell": {"a": 5.286, "b": 5.292, "c": 5.53, "alpha": 117.43, "beta": 91.47, "gamma": 119.3}, "sites": [["Mn", "1a", 0, 0, 0], ["Mn", "1a", 0.4925, 0.9879, 0.4834], ["Fe", "1a", 0.7721, 0.546, 0.3276], ["W", "1a", 0.2813, 0.5623, 0.8448], ["O", "1a", 0.0815, 0.7247, 0.1225], ["O", "1a", 0.1635, 0.7041, 0.6335], ["O", "1a", 0.399, 0.4705, 0.1296], ["O", "1a", 0.5326, 0.4598, 0.6458], ["O", "1a", 0.6447, 0.0334, 0.1155], ["O", "1a", 0.9291, 0.1088, 0.6478]], "relaxed_in": "r²SCAN+U (U = 1.7 eV on Mn, 2.5 eV on Fe and 3 eV on W)", "starting_structure": "a calculated one from the Materials Project", "slab": {"atoms": 60, "thickness_A": 27.9, "surface_cell": {"a": 5.29, "b": 5.29, "gamma": 60.7}}}, "ground_state": {"method": "r²SCAN+U", "program": "dft", "energy_above_hull_meV_per_atom": 33, "magnetic_order": "antiferromagnetic"}, "notes_on_the_results": {"notes": ["Relaxing moves Mn atoms by up to 1.2 Å, so the values are of a face that has rearranged, and may no longer end as it was cut.", "In HSE06 the crystal and the slab may have their open shells in different states, so its band edges are less sure.", "In the slab's middle, the orbitals that have a U started from the crystal's own filling. Near its faces they went on from a thinner slab's, which had started from that too. The free atoms were slightly shaken. Some or all of the outer Fe ions ended in another filling than the crystal's. The outer ions' other fillings weren't searched, and one may lie lower.", "The values leave out spin–orbit coupling, which takes the crystal's gap from 1.77 to 1.66 eV, and can move both band edges.", "The remaining notes are on the crystal's structure and ground state.", "The crystal's relaxation began in space group R3 with 10 atoms in the primitive cell, and didn't keep that symmetry.", "The lowest calculated mixture of competing phases rests on the fitted energy of Fe, with which that metal's compounds are usually off by 0.1 eV for each of its atoms, and seldom by over 0.3. Alloys and other metal-rich compounds of Fe are left out in r²SCAN+U, and one of them might lower the mixture."]}, "run_times": {"this_property": ["The learned potential PET-OMat, first guess at the structure, which DFT may not use (20 atoms): 15 s on 4 vCPUs (AMD EPYC).", "The learned potential PET-OMat, screening and relaxations of candidate slabs, 5 runs: from 73 s (at most 96 atoms, 1 face) to 5.9 min (at most 96 atoms, 13 faces) on 16 vCPUs, summing to 13 min.", "r²SCAN+U single point, 10 runs (spin-polarised): from 15 s (20 atoms, 48 k-points) to 13 min (120 atoms, 8 k-points, cell with vacuum) on 16 vCPUs (AMD EPYC), summing to 25 min.", "r²SCAN+U single point, 2 runs (120 atoms, 44 k-points, spin-polarised, cell with vacuum): 28 to 48 min each on 32 vCPUs (AMD EPYC).", "r²SCAN+U relaxation in a fixed cell, 3 runs (spin-polarised): from 49 s (20 atoms, 48 k-points, 6 steps) to 4.9 min (60 atoms, 16 k-points, cell with vacuum, 8 steps) on 16 vCPUs (AMD EPYC), summing to 9.3 min.", "r²SCAN+U single point with band energies, 2 runs (spin-polarised): 12 s (20 atoms, 32 k-points, bands at 1 k-point) and 3.7 min (60 atoms, 16 k-points, bands at 38 k-points, cell with vacuum) on 16 vCPUs (AMD EPYC).", "HSE06 single point with band energies (20 atoms, 32 k-points, bands at 3 k-points, spin-polarised): 94 s on 16 vCPUs (AMD EPYC).", "PBEsol+U single point, 2 runs (20 atoms, 12 k-points, spin-polarised): 16 to 17 s each on 4 vCPUs (AMD EPYC).", "PBEsol+U search for the lowest filling of the orbitals (20 atoms, 12 k-points, spin-polarised, light settings): 68 s on 4 vCPUs (AMD EPYC).", "HSE06 single point with band energies (20 atoms, 32 k-points, bands at 3 k-points, spin-polarised): 8.3 min on 16 vCPUs (AMD EPYC).", "HSE06 single point (40 atoms, 9 k-points, spin-polarised, cell with vacuum): 45 min on 16 vCPUs (AMD EPYC).", "r²SCAN+U single point, with its SCF unconverged, 4 runs (120 atoms, spin-polarised, cell with vacuum): from 36 min (8 k-points) to 8.8 h (44 k-points) on 32 vCPUs, summing to 14 h.", "r²SCAN+U single point, 2 runs (120 atoms, 8 k-points, spin-polarised, cell with vacuum): 2.5 to 4.5 h each on 32 vCPUs (AMD EPYC).", "r²SCAN+U single point, out of memory (120 atoms, 44 k-points, spin-polarised, cell with vacuum): 35 s on 32 vCPUs (Intel Xeon).", "r²SCAN+U single point (120 atoms, 9 k-points, spin-polarised, cell with vacuum): 15 min on 32 vCPUs (AMD EPYC).", "r²SCAN+U single point (20 atoms, 81 k-points, spin-polarised): 17 s on 16 vCPUs (AMD EPYC).", "Together these used 738 vCPU-hours.", "These runs were for 5 cuts of its faces together."]}}